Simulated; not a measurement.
{"formula": "Y3CuIn3Ge2", "space_group": "P-62m", "property": "optical response and colour of a metal", "method": {"name": "r²SCAN", "program": "dft", "known_error": "In our tests on 21 metals, its reflectance near 633 nm missed the measured one by 4 percentage points in the median, but by 19 to 28 in copper, TiN and AuAl₂, and in an earlier test by 38 in VN."}, "notes": ["The spectrum is that of independent particles, without local fields or spin–orbit coupling. The free electrons' damping isn't calculated, but taken as 0.1 eV. The transitions between bands are smeared by 0.1 eV, and their lifetimes, which would smooth peaks and dips, are left out.", "A reflectance is a flat surface's at normal incidence, and the colour is that of its mirror reflection in daylight. They and ε are means over polarisations. The film is free-standing and has that mean ε, and the sunlight is AM1.5G. The sphere is far smaller than the wavelength, and a value for a range is a mean over photon energy. The dip is the lowest clear local minimum from 390 to 750 nm, and its place is only rough.", "The lowest plasmon is taken as the first energy at which ε₁ rises through zero with an ε₂ under 2, or under 5 if that zero is sharp. The strongest peak of energy loss can lie far higher. Over 8 eV ε₁ often grazes zero, so the plasmon can be many eV wide, and another zero could have counted. Its energy hasn't been tested against measurement."], "structure": {"cell": {"a": 7.367, "c": 4.212}, "sites": [["Y", "3f", 0.4016, 0, 0], ["Cu", "1a", 0, 0, 0], ["In", "3g", 0.7584, 0, 0.5], ["Ge", "2d", "1/3", "2/3", 0.5]], "relaxed_in": "r²SCAN", "starting_structure": "a calculated one from the Alexandria database"}, "values": {"unscreened_plasma_energy_of_free_electrons_eV": 3.39, "least_unscreened_plasma_energy_over_polarisations_eV": 3.32, "polarisation_of_plasmon_and_onset": "none, as they are those of the mean ε", "lowest_plasmon_eV": 13.68, "interband_onset_eV": null, "reflectance_percent": {"450 nm": 56, "550 nm": 51, "633 nm": 51, "650 nm": 52}, "permittivity_at_633_nm": {"ε1": 3.7, "ε2": 20}, "dip_in_reflectance": {"wavelength_nm": 600, "reflectance_percent": 49}, "interband_ε2": {"0.5 eV": 23, "0.75 eV": 19, "1 eV": 39, "1.25 eV": 40, "1.5 eV": 29, "2 eV": 20, "3 eV": 17, "5 eV": 6.5}, "colour_CIELAB": {"L*": 77, "a*": 0, "b*": -5, "C*": 5}, "sunlight_absorbed_by_an_opaque_piece_percent": 44, "daylight_through_a_10_nm_film_percent": 20, "width_of_hyperbolic_range_eV": 0.0, "absorption_of_a_small_sphere_in_water_um2_per_um3": {"400 to 700 nm": 12, "700 to 1350 nm": 4.3}, "mean_interband_ε2_from_800_to_2500_nm": 31}, "ground_state": {"method": "r²SCAN", "program": "dft", "energy_above_hull_meV_per_atom": 47, "magnetic_order": "none"}, "notes_on_the_results": {"notes": ["The free electrons' plasma energy is 3.39 eV (3.4 across c and 3.3 along c). The mean ε₁ first rises through zero at 0.61 eV, but with an ε₂ of 24 that is too damped to count as a plasmon. The lowest zero that is sharp, or has little loss, is the plasmon at 13.68 eV.", "Up to 8 eV, the mean ε₂ of the transitions between bands has local peaks of 43 at 1.2 eV and 25 at 2.5 eV. It is already over 1 at 0.3 eV, the lowest energy that is looked at, so no onset is given. A clear window, in which it stays under 1 just above the plasmon, is looked for only where the plasmon lies under 5 eV.", "At 633 nm, depending on the polarisation, it reflects 54% across c and 45% along c, a contrast of 8 points by the unrounded values.", "The absorption of a small sphere of it in water has no strong, clear peak between 0.5 and 5 eV, but rises to 81 μm² per μm³ by 5 eV. The sphere's plasmon needs ε₁ near −3.5 and a small ε₂.", "From 2.54 eV to 3.72 eV, ε₁ is negative for one polarisation and positive for another, and that is the widest of several such stretches. But to count as hyperbolic it has to be larger in size than ε₂ in both, and no such range is 0.05 eV wide. Within that stretch it comes nearest at 3.06 eV, where ε is −8.1 + 18i across c and 5.6 + 13i along c."]}, "run_times": {"this_property": ["r²SCAN single point with independent-particle optics (9 atoms, 360 k-points, 133 bands, k·p interpolation between the k-points): 1.8 min on 4 vCPUs (AMD EPYC)."]}}